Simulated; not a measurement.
{"material": "Fm-3m Th(111) on P6/mmm ZrB₂(10-11)", "family": "joints between two conductors", "design": {"substrate": "ZrB2", "film": "Th", "fit": 1}, "method": "One abrupt interface between two stoichiometric slabs in vacuum, at 0 K, with the film strained to the substrate. Indices are on the axes of each space group's standard setting. Each crystal was relaxed beforehand in r²SCAN+rVV10 in VASP. The learned potential PET-MAD ranked its faces and endings, and with D3 chose the arrangement, and but for magnetic metals and some other magnets set the film's thinning and inner displacements and each slab's far face, which DFT holds as they are. r²SCAN+rVV10 in our DFT code (PAW, 480 eV, dipole correction) relaxed up to 6 Å on each side of the interface, and the same atoms of each slab alone, for up to three pairs of endings. The values are those of the pair with the highest work of separation less the cost of its two cuts, which is the potential's less what the bare slabs gain in DFT.", "check_against_measurements": {"summary": "The works were compared with published values for 30 pairs. The 6 pairs of solid elements, whose values rest on estimated surface energies, were 0.27 J/m² off (root mean square), but the 24 of a metal on a carbide, nitride or boride, mostly measured as liquid drops and then raised by 28% (the median by which the solid metals' calculated surface energies exceed their liquids' measured surface tensions), were 1.3 J/m² too high on average, and their differences hardly beat predicting none (1.15 against 1.26 J/m²). The work functions of 41 faces, nearly all of elements, were 0.31 eV off, and 0.11 eV too low on average. Works between other compounds, and the distance, are unchecked. About a fifth of the library was added after this comparison: most of its magnets, ordered alloys and semimetals, every crystal of over 24 atoms, and those with Pr, Nd or a noble gas.", "properties": {"work of separation": {"bar": "missed, with an error in a change of 1.18 J/m², against a bar of 0.45 and 1.44 for predicting no change", "least_change_taken_as_resolved": "1.45 J/m²"}, "contact potential": {"bar": "missed, with an error in a change of 0.41 eV, against a bar of 0.30 and 0.82 for predicting no change", "least_change_taken_as_resolved": "0.45 eV"}}}, "warnings": ["Nothing tests how far the two crystals would react in time, or whether this interface could be grown. Other faces, endings or oxygen contents can give very different values."], "substrate": {"formula": "ZrB2", "space_group": "P6/mmm", "lattice_lengths_A": [3.165, 3.165, 3.547], "face": "(10-11)", "cells_in_the_ending": 1, "outer_planes_before_relaxing": "B, Zr at 0.4 Å, B at 0.7 Å, B at 2.2 Å", "on_the_relaxed_bare_face": "each element's outermost atom lies at a depth of 0.0 Å for B and 0.2 Å for Zr", "bare_work_function_eV": 4.16}, "film": {"formula": "Th", "space_group": "Fm-3m", "lattice_lengths_A": [5.022, 5.022, 5.022], "face": "(111)", "cells_in_the_ending": 1, "outer_planes_before_relaxing": "Th, Th at 2.9 Å", "note": "The lattice lengths are the unstrained crystal's, and the bare levels the strained film's.", "bare_work_function_eV": 3.57}, "fit": "5 cells of Th(111) on 4 of ZrB₂(10-11), with [1-21] along [1-210], in 56.7 Å² and 92 atoms; the film is strained by +2.9% and +1.0% in the plane and +1.3% along its normal", "values": {"work_of_separation_J_per_m2": 2.82, "shortest_distance_across_A": 2.61, "contact_potential_eV": -0.58}, "standard_errors": {}, "definitions": {"work_of_separation_J_per_m2": "The energy to part the interface into two relaxed slabs, with the film still strained.", "shortest_distance_across_A": "The shortest distance between an atom of the substrate and one of the film.", "contact_potential_eV": "The film's work function less the substrate's, on the bare faces that join."}, "search": ["the learned potential PET-MAD, with D3's dispersion, relaxed 32 placings, and has a work of separation of 3.35 J/m² for this one", "ZrB₂ ends, before relaxing and in one cell of its face, in B, Zr at 0.4 Å, B at 0.7 Å, B at 2.2 Å"], "other_endings": [], "bonding": "shortest distance across 2.61 Å (Th–B, the film's atom first); contacts within 1.17 times their covalent radii and 0.7 Å of both atoms' shortest: Th–B 19.4 per nm² at 2.61–3.27 Å, Th–Zr 8.8 per nm² at 3.03–3.55 Å", "structure": {"cell_A": [[6.329, 0.0, 0.0], [-3.165, 8.965, 0.0], [0.0, 0.0, 35.84]], "symbols": "B Zr B B Zr B B Zr B B Zr B B Zr B B Zr B B Zr B B Zr B B Zr B B Zr B B Zr B B Zr B B Zr B B Zr B B Zr B B Zr B B Zr B B Zr B B Zr B B Zr B B Zr B B Zr B B Zr B B Zr B Th Th Th Th Th Th Th Th Th Th Th Th Th Th Th Th Th Th Th Th", "substrate_atoms": 72, "positions_from_the_learned_potential_A": [[0.0, 2.47, 6.84], [1.58, 0.57, 7.09], [1.58, 3.08, 7.32], [1.58, 4.23, 8.87], [-0.0, 2.26, 9.27], [1.58, 0.31, 9.57], [1.58, 1.42, 11.04], [1.58, 3.95, 11.4], [0.0, 1.98, 11.76], [-0.0, 3.09, 13.2], [1.58, 1.13, 13.55], [1.58, 3.64, 13.93], [0.0, 0.28, 15.36], [0.01, 2.8, 15.74], [1.58, 0.84, 16.06], [1.59, 1.97, 17.57], [-3.11, 8.96, 17.84], [0.01, 2.5, 18.29], [-1.58, 6.95, 6.84], [0.0, 5.05, 7.09], [0.0, 7.56, 7.32], [0.0, 8.71, 8.87], [-1.58, 6.75, 9.27], [-0.0, 4.79, 9.57], [0.0, 5.9, 11.04], [0.0, 8.43, 11.4], [-1.58, 6.46, 11.76], [-1.58, 7.58, 13.2], [-0.0, 5.6, 13.56], [0.0, 8.13, 13.91], [-1.59, 4.75, 15.39], [-1.59, 7.27, 15.7], [-0.01, 5.31, 16.09], [-0.02, 6.47, 17.55], [4.73, 4.51, 17.88], [-1.62, 7.0, 18.14], [3.17, 2.47, 6.84], [4.75, 0.57, 7.09], [4.75, 3.08, 7.32], [4.75, 4.23, 8.87], [3.16, 2.26, 9.27], [4.75, 0.31, 9.57], [4.75, 1.42, 11.04], [4.75, 3.95, 11.4], [3.16, 1.98, 11.76], [3.16, 3.09, 13.2], [4.75, 1.13, 13.55], [4.75, 3.64, 13.93], [3.17, 0.28, 15.34], [3.17, 2.79, 15.72], [4.77, 0.83, 16.06], [4.78, 1.95, 17.58], [3.16, 0.03, 17.78], [3.2, 2.5, 18.15], [1.58, 6.95, 6.84], [3.17, 5.05, 7.09], [3.17, 7.56, 7.32], [3.17, 8.71, 8.87], [1.58, 6.75, 9.27], [3.16, 4.79, 9.57], [3.16, 5.9, 11.04], [3.16, 8.43, 11.4], [1.58, 6.46, 11.76], [1.58, 7.58, 13.2], [3.16, 5.6, 13.56], [3.16, 8.13, 13.91], [1.58, 4.75, 15.38], [1.58, 7.27, 15.71], [3.15, 5.3, 16.09], [3.14, 6.44, 17.55], [1.55, 4.51, 17.9], [1.56, 7.04, 18.19], [2.43, 2.2, 29.0], [3.49, 0.4, 26.22], [1.45, 7.62, 23.38], [-0.23, 7.06, 20.38], [2.43, 5.79, 29.0], [3.49, 3.99, 26.22], [4.58, 2.16, 23.49], [1.92, 2.04, 20.38], [-0.74, 3.99, 29.0], [0.33, 2.19, 26.22], [1.39, 0.34, 23.13], [4.91, 0.88, 20.36], [5.59, 0.41, 29.0], [3.49, 7.57, 26.22], [-1.67, 5.84, 23.47], [2.99, 6.2, 20.41], [-0.74, 7.58, 29.0], [0.33, 5.78, 26.22], [1.64, 4.12, 23.31], [-0.68, 3.93, 20.95]], "relaxed_positions_A": [[0.0, 2.47, 6.84], [1.58, 0.57, 7.09], [1.58, 3.08, 7.32], [1.58, 4.23, 8.87], [-0.0, 2.26, 9.27], [1.58, 0.31, 9.57], [1.58, 1.42, 11.04], [1.58, 3.95, 11.4], [0.0, 1.98, 11.76], [0.0, 3.09, 13.2], [1.58, 1.13, 13.56], [1.58, 3.66, 13.92], [0.0, 0.29, 15.38], [0.01, 2.81, 15.75], [1.59, 0.86, 16.08], [1.6, 1.99, 17.59], [-3.11, 8.98, 17.84], [0.05, 2.52, 18.29], [-1.58, 6.95, 6.84], [0.0, 5.05, 7.09], [0.0, 7.56, 7.32], [0.0, 8.71, 8.87], [-1.58, 6.75, 9.27], [-0.0, 4.79, 9.57], [0.0, 5.9, 11.04], [0.0, 8.43, 11.4], [-1.58, 6.46, 11.76], [-1.58, 7.58, 13.2], [-0.0, 5.61, 13.57], [0.0, 8.14, 13.92], [-1.59, 4.77, 15.38], [-1.59, 7.29, 15.72], [-0.0, 5.34, 16.1], [-0.02, 6.49, 17.57], [4.73, 4.54, 17.87], [-1.62, 7.01, 18.15], [3.17, 2.47, 6.84], [4.75, 0.57, 7.09], [4.75, 3.08, 7.32], [4.75, 4.23, 8.87], [3.16, 2.26, 9.27], [4.75, 0.31, 9.57], [4.75, 1.42, 11.04], [4.75, 3.95, 11.4], [3.16, 1.98, 11.76], [3.16, 3.09, 13.2], [4.75, 1.13, 13.56], [4.75, 3.66, 13.92], [3.17, 0.29, 15.37], [3.17, 2.81, 15.73], [4.76, 0.86, 16.09], [4.78, 1.97, 17.65], [3.18, 0.05, 17.84], [3.19, 2.58, 18.14], [1.58, 6.95, 6.84], [3.17, 5.05, 7.09], [3.17, 7.56, 7.32], [3.17, 8.71, 8.87], [1.58, 6.75, 9.27], [3.16, 4.79, 9.57], [3.16, 5.9, 11.04], [3.16, 8.43, 11.4], [1.58, 6.46, 11.76], [1.58, 7.58, 13.2], [3.16, 5.61, 13.57], [3.16, 8.14, 13.92], [1.58, 4.77, 15.38], [1.57, 7.3, 15.74], [3.14, 5.34, 16.09], [3.13, 6.45, 17.59], [1.55, 4.52, 17.88], [1.56, 7.05, 18.27], [2.4, 1.96, 29.08], [3.46, 0.15, 26.3], [1.36, 7.27, 23.48], [-0.48, 7.08, 20.49], [2.4, 5.54, 29.08], [3.46, 3.74, 26.3], [4.49, 1.94, 23.51], [2.2, 1.96, 20.47], [-0.76, 3.75, 29.08], [0.3, 1.95, 26.3], [1.32, 0.12, 23.38], [5.31, 0.23, 20.66], [5.57, 0.16, 29.08], [3.46, 7.33, 26.3], [-1.79, 5.52, 23.51], [2.79, 5.77, 20.48], [-0.76, 7.33, 29.08], [0.3, 5.53, 26.3], [1.43, 3.75, 23.44], [-0.69, 3.69, 20.78]], "largest_force_eV_per_A": 0.076}, "run_times": ["structure search with the learned potential PET-MAD and D3 (92 atoms): 159 s on 16 vCPUs (AMD EPYC).", "r²SCAN+rVV10 relaxation of a slab in our DFT code, 2 runs (72 to 92 atoms): 68 to 486 s each on 16 vCPUs (AMD EPYC).", "r²SCAN+rVV10 single point of a slab in our DFT code, 2 runs (72 to 92 atoms): 46 to 167 s each on 16 vCPUs (AMD EPYC).", "r²SCAN+rVV10 relaxation of a slab in our DFT code (20 atoms): 174 s on 16 vCPUs (AMD EPYC).", "r²SCAN+rVV10 single point of a slab in our DFT code (20 atoms): 53 s on 16 vCPUs (AMD EPYC)."]}